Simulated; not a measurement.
{"formula": "Ca2RhSbO6", "space_group": "P2_1/c", "property": "relaxed structure and formation energy", "method": {"name": "r²SCAN", "program": "dft", "known_error": "On oxides and halides in our tests, it missed measured formation enthalpies by 0.07 eV per atom and volumes by 1% on average. Its competing phases and elements may have used any of our builds. Put on one zero, their energies agreed within 0.13 meV per atom in nine of ten, but about one magnetic run in fifty ended in another state."}, "notes": ["A learned potential took the relaxation's first steps, and DFT finished it. No distortion of lower symmetry was looked for, except any that an order of spins or orbitals brings, so the crystal may be unstable against one.", "The values with spin–orbit coupling rest on a further run, with no atom moved. All the others leave it out.", "The hull is built from a list of measured and predicted phases of these elements, in the same method. Most of those were relaxed by a learned potential and then loosely by DFT, which in a few left the potential's cell as it was.", "In our tests the cohesive energies of 22 transition metals missed by 0.4 eV per atom on average, and a compound carries its elements' errors in proportion.", "A label such as O1 counts that element's sites, in the structure's order.", "The formation energy is relative to fcc Ca, fcc Rh, rhombohedral Sb and O₂ molecules.", "Our list of phases has no other structure of this formula, so none was compared.", "In our tests on compounds of Rh, Ir, Pd, Pt or Au with oxygen or a halogen, the gap in r²SCAN was typically 30 to 50% narrower than HSE06's, which may itself be too wide."], "values": {"formation_energy_eV_per_atom": -2.176, "energy_above_hull_meV_per_atom": 26, "cohesive_energy_eV_per_atom": 5.1, "band_gap_eV": 1.26, "gap_is_direct": true, "least_direct_gap_eV": 1.26, "density_g_per_cm3": 5.67, "volume_Å3_per_atom": 11.74, "magnetic_order": "none", "formation_energy_with_spin_orbit_eV_per_atom": -2.174, "band_gap_with_spin_orbit_eV": 1.22, "least_direct_gap_with_spin_orbit_eV": 1.22, "dimensions_of_bonding": 3, "is_polar": false, "nearest_neighbours_Å": {"Sb–O": 1.98, "Rh–O": 2.06, "Ca–O": 2.3}, "neighbours": {"Ca": "8 O at 2.30 to 2.77 Å [1 more O at 3.23 Å]", "Rh": "6 O (4 at 2.06 and 2 at 2.07 Å) [RhO₆ octahedron]", "Sb": "6 O (2 at 1.98 and 4 at 1.99 Å) [SbO₆ octahedron]", "O1": "1 Sb at 1.99 Å, 1 Rh at 2.06 Å (Sb–O–Rh 148°) and 3 Ca (1 at 2.33, 1 at 2.57 and 1 at 2.69 Å)", "O2": "1 Sb at 1.99 Å, 1 Rh at 2.07 Å (Sb–O–Rh 147°) and 3 Ca (1 at 2.32, 1 at 2.55 and 1 at 2.77 Å)", "O3": "1 Sb at 1.98 Å, 1 Rh at 2.06 Å and 2 Ca at 2.30 and 2.37 Å"}, "shortest_distances_of_other_pairs_Å": {"Ca–Rh": 3.13, "Ca–Sb": 3.15, "Ca–Ca": 3.77, "Rh–Sb": 3.87}, "lowest_mixture_of_other_formulas": [{"formula": "Ca2Sb2O7", "space_group": "Imma", "share_of_atoms": 0.55, "formation_energy_eV_per_atom": -2.36, "structure_is_from": "the Materials Project"}, {"formula": "CaRh2O4", "space_group": "Pnma", "share_of_atoms": 0.35, "formation_energy_eV_per_atom": -1.662, "structure_is_from": "the Materials Project"}, {"formula": "CaO", "space_group": "Fm-3m", "share_of_atoms": 0.1, "formation_energy_eV_per_atom": -3.219, "structure_is_from": "the Materials Project"}], "energy_above_that_mixture_meV_per_atom": 26}, "structure": {"cell": {"a": 5.426, "b": 5.597, "c": 9.377, "beta": 124.48}, "sites": [["Ca", "4e", 0.2317, 0.0582, 0.7482], ["Rh", "2a", 0, 0, 0], ["Sb", "2d", 0.5, 0, 0.5], ["O", "4e", 0.1517, 0.1952, 0.4496], ["O", "4e", 0.2524, 0.7076, 0.445], ["O", "4e", 0.3572, 0.0344, 0.2539]], "relaxed_in": "r²SCAN", "before_relaxation": {"source": "a calculated one from the Alexandria database", "space_group": "P2_1/c", "cell": {"a": 5.495, "b": 5.67, "c": 9.492, "beta": 124.45}, "sites": [["Ca", "4e", 0.2309, 0.0591, 0.748], ["Rh", "2a", 0, 0, 0], ["Sb", "2d", 0.5, 0, 0.5], ["O", "4e", 0.1484, 0.1949, 0.4476], ["O", "4e", 0.2499, 0.707, 0.4426], ["O", "4e", 0.3602, 0.0372, 0.2534]]}}, "notes_on_the_results": {"notes": ["Through its 8 O, Ca shares faces with 1 Rh and 1 Sb, edges with 4 Ca, 2 Rh and 2 Sb, and corners with 6 Ca, 1 Rh and 1 Sb. Through its 6 O, Rh shares faces with 2 Ca, edges with 4 Ca, and corners with 2 Ca and 6 Sb. Through its 6 O, Sb shares faces with 2 Ca, edges with 4 Ca, and corners with 2 Ca and 6 Rh.", "No moments survive from a start with parallel spins.", "The band gap is direct, at Γ. The valence bands are as high at the zone-boundary point k = (0.5, 0.5, −0.5), to within 0.01 eV. Here k is in the reciprocal axes of the conventional cell."]}, "run_times": {"relaxation_and_ground_state": ["The learned potential PET-MAD, first guess at the structure, which DFT may not use (20 atoms): 14 s on 4 vCPUs (AMD EPYC).", "r²SCAN single point, 2 runs (20 atoms): 9 s (24 k-points) and 22 s (36 k-points, spin-polarised) on 4 vCPUs (AMD EPYC).", "r²SCAN single point (20 atoms, 168 k-points): 14 s on 16 vCPUs (AMD EPYC).", "r²SCAN relaxation (20 atoms, 36 k-points, 5 steps): 10 s on 16 vCPUs (AMD EPYC).", "r²SCAN single point with band energies (20 atoms, 36 k-points, bands at 96 k-points): 13 s on 16 vCPUs (AMD EPYC).", "r²SCAN single point with band energies, 2 runs (20 atoms, 36 k-points): 18 s (bands at 22 k-points) and 18 s (bands at 30 k-points) on 4 vCPUs (AMD EPYC).", "r²SCAN+SOC single point with band energies (20 atoms, 24 k-points, bands at 11 k-points): 13 s on 16 vCPUs (AMD EPYC).", "Together these used 19 vCPU-minutes."]}}